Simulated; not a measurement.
{"material": "amorphous SiO₂/largely crystalline HfO₂ with an oxide layer of 75% Sn and 25% Tc", "family": "dipole layers between amorphous silica and largely crystalline hafnia", "design": {"dopant": "Tc", "codopant": "Sn", "share": 75}, "added_cations_1e14_per_cm2": {"Sn": 5.44, "Tc": 1.81}, "method": "Learned potentials made this structure. NEP89 quenched the two films, and PET-MAD relaxed them, and then, with every mass set to 25 u, melted the middle of the stack at 5000 K, held it at 3200 K for 4.5 ps, cooled it to 1400 K in 9 ps and then to 100 K, and relaxed it. r²SCAN at 500 eV (PAW, Γ point, dipole correction) then relaxed it for up to 12 steps, towards 0.12 eV/Å. Atoms tagged 0 stayed where the potentials put them, and those tagged 2 moved as one body. The undoped stacks' and crystalline oxides' values were calculated beforehand in the DFT code, with the same PAW files. A threshold shift is the vacuum step of a blank, which is the same stack with a layer of HfO₂, less this stack's. In trials with Tc alone, no chain of bonds joined the silica to the hafnia in 8 of 11 cells. The shift of such a cell is that of two separate faces with the oxide between them, and not of a bonded gate stack.", "check_against_measurements": "This method missed its check: for six elements, differences between mean shifts were 0.32 V off, where 0.25 was allowed and predicting no change gives 0.44. That supports a large change's direction, and not its size. The other quantities are unchecked. No measured shift was compared for Sn. No measured shift was compared for Tc.", "limits": "There is no silicon channel, gate metal or fixed charge, and the layer was put at the interface by hand. The potentials have no explicit long-range electrostatics. PET-MAD's energies favour large dipoles more than r²SCAN's do, so it probably exaggerates differences between layers. The slab's free faces can set its gap. The melt's height is fixed by an assumed volume for each oxide, which the added thickness mostly repeats.", "note": "This is one small glass. Its step scatters from glass to glass by 0.6 to 1.2 V, depending on the layer, so only the mean of many is a prediction. A state's shares are as the DFT code divides it among the atoms, and another division would give other shares.", "zero_of_the_shifts": "The blank only adds HfO₂ to HfO₂, which should shift nothing, yet its vacuum step lies 0.26 ± 0.05 V from that of the stack with no layer, for an unknown cause. So the zero of these shifts is unsure by about that much, and those from the blank were mostly more negative than the measured ones.", "threshold_shift_of_all_cells_V": {"mean": 0.016, "standard_error": 0.079, "cells": 110, "mean_from_the_stack_with_no_layer": 0.303}, "r2SCAN": {"vacuum_step_hafnia_less_silica_eV": -1.484, "slab_gap_eV": 0.941, "highest_filled_state_shares": {"O": 0.97, "Si": 0.01, "Hf": 0.0, "Sn": 0.02, "Tc": 0.0}, "lowest_empty_state_shares": {"O": 0.5, "Si": 0.01, "Hf": 0.0, "Sn": 0.02, "Tc": 0.48}, "threshold_shift_V": 0.518, "largest_force_left_eV_per_angstrom": 0.079, "dopants": {"Sn": {"effective_coordination_number": 4.8, "oxygen_bond_angstrom": 2.055, "share_of_its_oxygens_on_Si": 0.43, "share_of_its_oxygens_on_Hf": 0.39}, "Tc": {"effective_coordination_number": 3.9, "oxygen_bond_angstrom": 1.735, "share_of_its_oxygens_on_Si": 0.12, "share_of_its_oxygens_on_Hf": 0.25}}, "Si_O_Si_bridges": 43, "oxygens_on_one_Si": 11, "O_O_bonds": 1}, "HSE06_on_that_structure": {"vacuum_step_hafnia_less_silica_eV": -1.557, "slab_gap_eV": 2.087}, "structure_from_the_learned_potentials": {"cell_angstrom": [10.5, 10.5, 30.0], "elements": "O Si Si Si O O O Si O O O O O O O Si O O Si Si O O Si O O Si O O Si O Si O Si O Si O O O Si O O O O O Si Si O O O Si O O O O Si O O Si O O O O O Si O Si O Si Si Si O O O O Hf O O O Hf Hf O Hf O Hf Hf O O Hf O O O O Hf O O O O Hf Hf O O O Hf O O Hf O O O O Hf O Hf Hf O O Hf Hf Hf O O O O O O O O O Hf O O Hf Hf Hf Hf O O O O Hf O O O O Sn O O Sn O Tc O O O Sn O O O Sn O Tc O O Sn Sn O O O O O O O", "tags": "000101011001010100111011011100010111100000010000100101010111101011000101121212111112222212121112122222221121222112121211212212111121221211222111111111111111111111111111111", "positions_angstrom": [[7.743, 0.365, 5.576], [9.655, 6.299, 8.195], [7.18, 1.645, 6.451], [9.435, 5.315, 10.93], [1.966, 5.513, 5.778], [2.692, 3.96, 9.705], [10.245, 7.582, 7.41], [3.07, 9.511, 10.186], [1.243, 2.224, 11.004], [6.762, 8.245, 5.382], [7.498, 1.3, 8.029], [10.375, 0.063, 10.911], [8.402, 5.485, 7.544], [5.883, 10.12, 12.16], [0.429, 5.288, 8.117], [9.534, 0.055, 12.329], [3.124, 0.401, 6.803], [3.268, 7.054, 7.541], [2.716, 8.232, 12.922], [1.545, 3.811, 10.824], [6.494, 7.732, 11.234], [9.973, 4.476, 5.825], [4.909, 7.43, 10.875], [2.626, 9.677, 13.826], [5.882, 6.712, 7.369], [0.97, 5.632, 13.084], [9.97, 5.767, 12.405], [7.356, 10.057, 10.088], [1.796, 0.036, 7.673], [5.55, 1.588, 6.252], [4.544, 6.226, 8.127], [4.428, 8.672, 9.965], [3.195, 3.532, 8.219], [9.287, 6.495, 9.782], [1.007, 3.667, 15.601], [8.64, 1.43, 12.415], [1.91, 4.633, 12.175], [1.057, 1.199, 8.567], [6.973, 10.341, 8.578], [4.412, 6.795, 5.242], [4.245, 4.676, 7.745], [9.366, 8.758, 5.391], [4.045, 2.17, 8.328], [4.066, 7.424, 12.26], [7.913, 9.271, 5.971], [8.308, 4.665, 6.147], [7.144, 5.593, 5.344], [2.264, 9.379, 8.718], [5.995, 2.014, 10.936], [2.872, 6.86, 5.963], [5.365, 10.351, 8.22], [4.771, 6.237, 9.762], [7.734, 9.245, 7.62], [3.737, 0.482, 10.687], [6.051, 6.814, 5.757], [9.356, 2.106, 9.65], [7.751, 3.126, 6.121], [7.071, 9.222, 11.472], [10.391, 10.41, 13.666], [2.239, 8.912, 11.423], [6.787, 5.999, 15.055], [1.903, 3.441, 7.207], [8.056, 4.439, 11.058], [0.908, 4.65, 6.684], [0.11, 4.372, 10.378], [5.015, 0.894, 11.599], [0.64, 10.018, 6.702], [0.274, 8.526, 6.21], [4.538, 0.976, 7.37], [0.26, 1.373, 10.005], [1.712, 7.989, 5.573], [8.456, 9.297, 12.285], [0.832, 5.742, 19.19], [2.205, 5.745, 22.936], [9.971, 2.247, 20.627], [10.178, 2.25, 22.73], [4.817, 7.206, 17.007], [2.206, 9.245, 22.939], [4.646, 2.226, 20.606], [4.649, 5.73, 20.611], [3.428, 7.715, 14.686], [9.937, 5.766, 20.648], [8.814, 7.565, 20.932], [3.672, 9.244, 24.336], [6.336, 0.501, 23.235], [7.451, 2.252, 22.937], [4.924, 5.75, 22.752], [6.336, 7.499, 23.235], [0.862, 3.846, 20.949], [4.967, 0.498, 24.709], [10.025, 3.421, 16.249], [7.782, 4.001, 24.753], [9.986, 9.24, 20.582], [6.036, 4.014, 21.099], [8.527, 5.765, 19.234], [7.449, 9.25, 22.94], [3.471, 9.262, 18.79], [3.672, 2.244, 24.337], [8.928, 2.249, 24.317], [10.221, 7.499, 24.684], [7.78, 0.502, 24.752], [10.177, 5.748, 22.73], [3.671, 5.744, 24.334], [4.923, 9.25, 22.753], [3.535, 7.484, 20.686], [2.167, 0.421, 19.227], [2.524, 7.494, 24.753], [8.794, 0.501, 20.688], [2.524, 3.994, 24.752], [4.967, 7.496, 24.71], [1.092, 0.494, 23.218], [5.124, 9.997, 15.453], [2.03, 7.469, 19.302], [1.092, 3.994, 23.215], [3.522, 0.418, 20.747], [2.523, 0.494, 24.758], [7.341, 4.072, 19.487], [8.928, 5.748, 24.317], [2.082, 3.956, 19.258], [3.514, 4.008, 20.767], [10.222, 3.996, 24.685], [4.965, 4.729, 16.691], [10.219, 0.499, 24.685], [4.967, 3.998, 24.711], [6.045, 7.51, 21.089], [4.924, 2.251, 22.754], [6.18, 9.3, 19.169], [0.861, 0.554, 20.986], [4.726, 9.234, 20.581], [3.2, 2.222, 19.031], [2.206, 2.243, 22.939], [7.378, 7.499, 19.475], [1.091, 7.495, 23.215], [8.928, 9.248, 24.317], [7.284, 0.529, 19.337], [7.451, 5.75, 22.938], [0.818, 7.517, 21.061], [8.63, 2.463, 18.975], [7.782, 7.499, 24.752], [6.336, 4.0, 23.236], [10.177, 9.249, 22.73], [2.162, 7.456, 17.208], [7.309, 7.229, 17.367], [7.406, 4.515, 17.283], [3.642, 8.813, 16.562], [1.968, 4.198, 16.893], [4.487, 1.46, 13.094], [3.246, 5.792, 16.726], [6.105, 2.25, 19.198], [6.419, 5.828, 16.663], [0.91, 9.228, 19.13], [0.643, 2.052, 18.808], [6.833, 1.542, 14.71], [8.804, 9.273, 16.642], [3.543, 6.27, 14.787], [2.513, 10.447, 16.61], [10.387, 0.255, 16.411], [9.612, 1.858, 17.311], [6.027, 0.5, 21.09], [5.222, 1.102, 14.737], [6.038, 5.753, 19.183], [8.708, 9.088, 18.887], [1.363, 0.305, 14.928], [7.929, 2.49, 10.937], [4.438, 2.129, 15.78], [1.571, 2.296, 14.952], [8.806, 3.96, 20.949], [0.884, 4.906, 14.557], [3.302, 5.615, 18.862], [1.512, 7.138, 13.152], [7.96, 0.615, 17.338]]}, "structure_after_r2SCAN": {"cell_angstrom": [10.5, 10.5, 30.0], "elements": "O Si Si Si O O O Si O O O O O O O Si O O Si Si O O Si O O Si O O Si O Si O Si O Si O O O Si O O O O O Si Si O O O Si O O O O Si O O Si O O O O O Si O Si O Si Si Si O O O O Hf O O O Hf Hf O Hf O Hf Hf O O Hf O O O O Hf O O O O Hf Hf O O O Hf O O Hf O O O O Hf O Hf Hf O O Hf Hf Hf O O O O O O O O O Hf O O Hf Hf Hf Hf O O O O Hf O O O O Sn O O Sn O Tc O O O Sn O O O Sn O Tc O O Sn Sn O O O O O O O", "tags": "000101011001010100111011011100010111100000010000100101010111101011000101121212111112222212121112122222221121222112121211212212111121221211222111111111111111111111111111111", "positions_angstrom": [[7.743, 0.365, 5.576], [9.655, 6.299, 8.195], [7.18, 1.645, 6.451], [9.376, 5.278, 10.884], [1.966, 5.513, 5.778], [2.657, 3.933, 9.689], [10.245, 7.582, 7.41], [3.096, 9.477, 10.146], [1.19, 2.186, 10.992], [6.762, 8.245, 5.382], [7.498, 1.3, 8.029], [10.345, -0.02, 10.779], [8.402, 5.485, 7.544], [5.866, 10.078, 12.153], [0.429, 5.288, 8.117], [9.546, -0.028, 12.211], [3.124, 0.401, 6.803], [3.268, 7.054, 7.541], [2.726, 8.104, 12.802], [1.485, 3.772, 10.773], [6.502, 7.698, 11.201], [9.973, 4.476, 5.825], [4.939, 7.379, 10.798], [2.758, 9.52, 13.763], [5.882, 6.712, 7.369], [0.915, 5.612, 12.976], [9.901, 5.734, 12.349], [7.338, 10.047, 10.086], [1.796, 0.036, 7.673], [5.55, 1.588, 6.252], [4.544, 6.226, 8.127], [4.451, 8.632, 9.904], [3.195, 3.532, 8.219], [9.261, 6.486, 9.77], [0.978, 3.47, 15.279], [8.696, 1.374, 12.352], [1.868, 4.63, 12.083], [1.057, 1.199, 8.567], [6.973, 10.341, 8.578], [4.412, 6.795, 5.242], [4.245, 4.676, 7.745], [9.366, 8.758, 5.391], [4.045, 2.17, 8.328], [4.026, 7.296, 12.101], [7.913, 9.271, 5.971], [8.308, 4.665, 6.147], [7.144, 5.593, 5.344], [2.264, 9.379, 8.718], [6.006, 1.961, 10.907], [2.872, 6.86, 5.963], [5.365, 10.351, 8.22], [4.818, 6.176, 9.729], [7.734, 9.245, 7.62], [3.75, 0.444, 10.637], [6.051, 6.814, 5.757], [9.331, 2.075, 9.607], [7.751, 3.126, 6.121], [7.056, 9.188, 11.45], [10.484, 10.257, 13.472], [2.256, 8.88, 11.367], [6.74, 5.632, 14.533], [1.903, 3.441, 7.207], [8.002, 4.398, 11.021], [0.908, 4.65, 6.684], [0.04, 4.317, 10.332], [5.011, 0.856, 11.557], [0.64, 10.018, 6.702], [0.274, 8.526, 6.21], [4.538, 0.976, 7.37], [0.23, 1.341, 9.967], [1.712, 7.989, 5.573], [8.445, 9.242, 12.244], [0.826, 5.416, 18.69], [2.185, 5.403, 22.391], [9.96, 1.908, 20.104], [10.158, 1.908, 22.185], [4.845, 6.885, 16.567], [2.186, 8.904, 22.394], [4.625, 1.889, 20.062], [4.652, 5.4, 20.077], [3.448, 7.472, 14.389], [9.909, 5.428, 20.111], [8.795, 7.231, 20.38], [3.652, 8.902, 23.792], [6.316, 0.159, 22.69], [7.431, 1.91, 22.392], [4.903, 5.408, 22.208], [6.316, 7.157, 22.69], [0.838, 3.513, 20.442], [4.946, 0.156, 24.164], [9.981, 3.139, 15.828], [7.762, 3.659, 24.208], [9.982, 8.912, 20.042], [6.024, 3.681, 20.545], [8.521, 5.421, 18.681], [7.428, 8.909, 22.395], [3.506, 8.877, 18.311], [3.651, 1.902, 23.792], [8.908, 1.907, 23.772], [10.2, 7.158, 24.139], [7.76, 0.16, 24.207], [10.157, 5.407, 22.185], [3.65, 5.402, 23.79], [4.903, 8.908, 22.208], [3.527, 7.154, 20.222], [2.171, 0.098, 18.633], [2.503, 7.152, 24.208], [8.775, 0.157, 20.13], [2.504, 3.652, 24.208], [4.947, 7.154, 24.165], [1.072, 0.153, 22.673], [5.217, 9.737, 15.233], [2.027, 7.132, 18.842], [1.071, 3.652, 22.67], [3.519, 0.074, 20.178], [2.503, 0.152, 24.213], [7.327, 3.742, 18.941], [8.908, 5.406, 23.772], [2.074, 3.631, 18.779], [3.51, 3.68, 20.267], [10.202, 3.654, 24.14], [4.919, 4.414, 16.155], [10.199, 0.157, 24.14], [4.947, 3.656, 24.166], [6.047, 7.161, 20.532], [4.904, 1.909, 22.209], [6.184, 8.962, 18.62], [0.834, 0.23, 20.45], [4.736, 8.895, 20.055], [3.189, 1.912, 18.526], [2.186, 1.901, 22.394], [7.377, 7.154, 18.91], [1.071, 7.154, 22.67], [8.907, 8.907, 23.772], [7.262, 0.193, 18.793], [7.43, 5.408, 22.393], [0.792, 7.183, 20.54], [8.59, 2.116, 18.469], [7.761, 7.157, 24.207], [6.316, 3.658, 22.691], [10.156, 8.907, 22.185], [2.158, 7.176, 16.749], [7.335, 6.881, 16.801], [7.378, 4.137, 16.744], [3.672, 8.539, 16.201], [1.969, 3.922, 16.546], [4.446, 1.402, 13.046], [3.251, 5.519, 16.291], [6.078, 1.901, 18.647], [6.406, 5.476, 16.15], [0.93, 8.894, 18.628], [0.626, 1.767, 18.298], [6.847, 1.383, 14.522], [8.892, 8.924, 16.154], [3.486, 6.021, 14.359], [2.584, 10.251, 16.402], [10.496, -0.054, 16.148], [9.57, 1.552, 16.834], [6.021, 0.16, 20.546], [5.256, 0.893, 14.617], [6.031, 5.416, 18.618], [8.728, 8.733, 18.332], [1.445, 0.173, 14.708], [7.927, 2.451, 10.909], [4.52, 1.822, 15.775], [1.613, 2.147, 14.595], [8.782, 3.628, 20.409], [0.833, 4.822, 14.405], [3.3, 5.316, 18.397], [1.421, 7.128, 13.022], [7.973, 0.267, 16.794]]}, "run_times": ["melt and quench of 2 cells with the learned potential PET-MAD, 64 runs (171 atoms): 4,347 to 7,940 s each on 4 vCPUs (AMD EPYC).", "r²SCAN relaxation, 126 runs (171 atoms): 133 to 1,594 s each on 16 vCPUs (AMD EPYC, Intel Xeon).", "HSE06 single point, 4 runs (171 atoms): 742 to 1,314 s each on 16 vCPUs (AMD EPYC)."]}